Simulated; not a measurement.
{"material": "amorphous SiO₂/largely crystalline HfO₂ with an oxide layer of 75% Po and 25% Ta", "family": "dipole layers between amorphous silica and largely crystalline hafnia", "design": {"dopant": "Po", "codopant": "Ta", "share": 25}, "added_cations_1e14_per_cm2": {"Po": 5.44, "Ta": 1.81}, "method": "Learned potentials made this structure. NEP89 quenched the two films, and PET-MAD relaxed them, and then, with every mass set to 25 u, melted the middle of the stack at 5000 K, held it at 3200 K for 4.5 ps, cooled it to 1400 K in 9 ps and then to 100 K, and relaxed it. r²SCAN at 500 eV (PAW, Γ point, dipole correction) then relaxed it for up to 12 steps, towards 0.12 eV/Å. Atoms tagged 0 stayed where the potentials put them, and those tagged 2 moved as one body. The undoped stacks' and crystalline oxides' values were calculated beforehand in the DFT code, with the same PAW files. A threshold shift is the vacuum step of a blank, which is the same stack with a layer of HfO₂, less this stack's.", "check_against_measurements": "This method missed its check: for six elements, differences between mean shifts were 0.32 V off, where 0.25 was allowed and predicting no change gives 0.44. That supports a large change's direction, and not its size. The other quantities are unchecked. No measured shift was compared for Po.", "limits": "There is no silicon channel, gate metal or fixed charge, and the layer was put at the interface by hand. The potentials have no explicit long-range electrostatics. PET-MAD's energies favour large dipoles more than r²SCAN's do, so it probably exaggerates differences between layers. The slab's free faces can set its gap. The melt's height is fixed by an assumed volume for each oxide, which the added thickness mostly repeats.", "note": "This is one small glass. Its step scatters from glass to glass by 0.6 to 1.2 V, depending on the layer, so only the mean of many is a prediction. A state's shares are as the DFT code divides it among the atoms, and another division would give other shares.", "zero_of_the_shifts": "The blank only adds HfO₂ to HfO₂, which should shift nothing, yet its vacuum step lies 0.26 ± 0.05 V from that of the stack with no layer, for an unknown cause. So the zero of these shifts is unsure by about that much, and those from the blank were mostly more negative than the measured ones.", "threshold_shift_of_all_cells_V": {"mean": -0.857, "standard_error": 0.063, "cells": 126, "mean_from_the_stack_with_no_layer": -0.587}, "r2SCAN": {"vacuum_step_hafnia_less_silica_eV": -1.785, "slab_gap_eV": 1.253, "highest_filled_state_shares": {"O": 0.32, "Si": 0.02, "Hf": 0.0, "Po": 0.67, "Ta": 0.0}, "lowest_empty_state_shares": {"O": 0.48, "Si": 0.01, "Hf": 0.04, "Po": 0.43, "Ta": 0.05}, "threshold_shift_V": 0.145, "largest_force_left_eV_per_angstrom": 0.237, "dopants": {"Po": {"effective_coordination_number": 3.33, "oxygen_bond_angstrom": 2.067, "share_of_its_oxygens_on_Si": 0.35, "share_of_its_oxygens_on_Hf": 0.45}, "Ta": {"effective_coordination_number": 5.41, "oxygen_bond_angstrom": 1.959, "share_of_its_oxygens_on_Si": 0.17, "share_of_its_oxygens_on_Hf": 0.58}}, "Si_O_Si_bridges": 43, "oxygens_on_one_Si": 10, "O_O_bonds": 1}, "HSE06_on_that_structure": {"vacuum_step_hafnia_less_silica_eV": -1.929, "slab_gap_eV": 1.957}, "structure_from_the_learned_potentials": {"cell_angstrom": [10.5, 10.5, 30.0], "elements": "O O Si O Si O Si O O O O Si O Si O O Si O O O O O O Si O O O O Si O O O Si Si Si O O Si O O Si O Si O O Si Si O O Si O Si Si O Si Si O O O O O O O O O O O Si O O Si Si O O Hf Hf O O O Hf Hf O O O O Hf Hf O Hf O Hf Hf O O O O O O O Hf Hf O O O O O O O O O Hf Hf O O O Hf Hf O O Hf O Hf O O O O Hf O Hf Hf O Hf Hf O O O O O Hf O Hf O O O O O O O O Po Po O Ta O O Ta Po O O O O O Po O Po O O O Po", "tags": "0000110011101101010100000011000010000101101100111010111101000110010010101112212211121221222121112122111121111221121212222122211122211222121212211111111111111111111111111", "positions_angstrom": [[2.664, 7.051, 7.628], [5.564, 3.476, 8.099], [6.219, 0.589, 7.129], [2.446, 10.055, 9.039], [3.955, 4.348, 12.88], [8.097, 10.218, 10.511], [6.163, 3.412, 6.599], [1.375, 8.033, 5.595], [9.833, 8.401, 11.833], [6.638, 6.407, 10.181], [2.255, 8.447, 19.084], [8.824, 4.387, 7.417], [4.778, 5.495, 12.045], [4.788, 2.089, 11.439], [7.292, 1.156, 8.241], [0.603, 5.842, 11.481], [5.41, 6.345, 6.105], [4.085, 7.033, 10.006], [6.736, 7.254, 5.796], [0.138, 10.297, 10.204], [0.376, 8.959, 7.846], [8.032, 5.595, 8.097], [9.531, 3.603, 8.657], [0.558, 3.048, 8.679], [3.46, 4.846, 8.677], [6.916, 9.828, 6.395], [4.942, 2.986, 12.836], [5.962, 1.208, 10.756], [0.179, 8.973, 6.248], [4.008, 6.889, 5.411], [3.392, 2.081, 8.699], [5.607, 4.732, 5.781], [1.006, 4.239, 11.552], [7.649, 8.38, 6.587], [3.836, 6.4, 8.555], [9.908, 4.815, 6.276], [5.872, 1.86, 6.132], [9.505, 9.968, 11.314], [5.21, 6.528, 7.704], [1.171, 7.91, 10.048], [9.407, 0.515, 14.258], [7.77, 8.082, 8.197], [5.286, 6.678, 11.045], [9.211, 6.781, 9.976], [9.162, 8.438, 5.949], [3.307, 0.58, 8.077], [7.841, 6.77, 9.146], [2.366, 1.612, 18.694], [7.836, 0.373, 14.562], [0.934, 4.253, 6.171], [2.454, 4.147, 12.27], [4.21, 3.451, 8.963], [7.402, 1.106, 9.938], [4.522, 10.042, 13.332], [1.041, 9.331, 9.265], [3.137, 0.36, 13.007], [0.987, 2.714, 5.549], [4.581, 3.383, 10.499], [1.383, 4.032, 7.7], [1.86, 5.415, 5.537], [4.829, 0.07, 7.825], [1.111, 3.363, 10.173], [8.265, 2.351, 10.514], [2.594, 0.757, 6.622], [7.766, 3.491, 6.617], [9.566, 0.417, 12.624], [0.278, 0.039, 5.742], [2.464, 6.873, 6.008], [5.589, 7.966, 11.967], [0.528, 1.597, 7.931], [10.47, 7.2, 10.859], [1.073, 1.298, 6.401], [4.96, 4.992, 18.851], [10.026, 1.941, 14.808], [9.142, 5.1, 20.371], [2.521, 8.693, 24.168], [1.051, 8.696, 22.775], [1.898, 9.843, 12.736], [9.022, 8.704, 22.567], [2.523, 1.691, 24.168], [8.983, 8.817, 20.418], [10.272, 0.005, 20.973], [7.831, 3.393, 20.755], [1.376, 10.444, 24.589], [2.585, 9.484, 15.315], [2.522, 5.189, 24.166], [10.439, 3.442, 23.052], [3.71, 4.697, 14.469], [7.776, 5.194, 24.152], [3.82, 6.942, 24.538], [5.185, 6.943, 23.062], [3.639, 1.656, 20.378], [3.819, 10.442, 24.543], [5.0, 3.428, 20.961], [4.653, 6.94, 20.773], [4.001, 6.485, 16.582], [9.022, 1.693, 22.57], [0.481, 4.921, 14.932], [1.054, 5.192, 22.769], [5.183, 10.443, 23.065], [3.637, 5.04, 20.441], [7.204, 8.383, 19.583], [5.623, 8.888, 15.344], [2.398, 10.465, 20.626], [3.768, 8.697, 22.582], [7.784, 0.17, 20.418], [9.826, 6.974, 20.858], [2.525, 3.297, 20.605], [10.347, 9.898, 14.95], [6.297, 8.694, 22.769], [5.186, 3.442, 23.062], [2.24, 5.375, 15.821], [10.364, 3.443, 20.933], [6.3, 1.691, 22.776], [8.134, 4.18, 14.502], [10.441, 6.943, 23.051], [3.662, 8.774, 20.442], [9.072, 6.946, 24.52], [6.629, 10.441, 24.587], [7.774, 8.694, 24.154], [9.025, 5.195, 22.567], [6.036, 6.894, 18.916], [1.375, 3.443, 24.589], [9.071, 10.446, 24.53], [3.772, 1.69, 22.582], [5.196, 1.722, 19.078], [1.207, 3.605, 19.005], [5.951, 6.59, 14.271], [7.777, 1.692, 24.158], [10.437, 10.446, 23.055], [3.82, 3.439, 24.538], [6.298, 10.452, 19.107], [9.038, 1.794, 20.424], [6.3, 5.194, 22.768], [6.63, 3.447, 24.583], [1.378, 6.94, 24.583], [4.044, 0.077, 16.901], [9.07, 3.445, 24.523], [3.026, 8.495, 17.21], [3.771, 5.189, 22.582], [6.378, 3.504, 19.397], [1.053, 1.694, 22.773], [6.631, 6.945, 24.582], [7.323, 5.54, 19.651], [10.093, 9.234, 18.876], [9.943, 4.536, 18.644], [2.901, 1.441, 14.195], [2.056, 5.42, 19.421], [3.199, 7.419, 13.78], [5.995, 0.354, 15.591], [2.353, 1.039, 16.227], [6.748, 6.625, 17.095], [4.869, 8.156, 13.712], [1.904, 3.916, 17.08], [7.359, 2.891, 17.637], [0.987, 10.495, 19.227], [1.209, 8.484, 14.19], [4.955, 10.336, 20.837], [7.657, 1.868, 18.69], [10.306, 3.543, 12.416], [6.903, 10.283, 17.243], [10.448, 1.624, 18.954], [9.588, 3.718, 15.807], [1.479, 10.009, 17.394], [8.269, 3.501, 12.297], [1.646, 7.26, 16.248], [4.776, 8.671, 18.655], [3.477, 1.167, 11.63], [5.681, 5.45, 15.865]]}, "structure_after_r2SCAN": {"cell_angstrom": [10.5, 10.5, 30.0], "elements": "O O Si O Si O Si O O O O Si O Si O O Si O O O O O O Si O O O O Si O O O Si Si Si O O Si O O Si O Si O O Si Si O O Si O Si Si O Si Si O O O O O O O O O O O Si O O Si Si O O Hf Hf O O O Hf Hf O O O O Hf Hf O Hf O Hf Hf O O O O O O O Hf Hf O O O O O O O O O Hf Hf O O O Hf Hf O O Hf O Hf O O O O Hf O Hf Hf O Hf Hf O O O O O Hf O Hf O O O O O O O O Po Po O Ta O O Ta Po O O O O O Po O Po O O O Po", "tags": "0000110011101101010100000011000010000101101100111010111101000110010010101112212211121221222121112122111121111221121212222122211122211222121212211111111111111111111111111", "positions_angstrom": [[2.664, 7.051, 7.628], [5.564, 3.476, 8.099], [6.219, 0.589, 7.129], [2.446, 10.055, 9.039], [4.009, 4.364, 12.872], [8.143, 10.192, 10.549], [6.163, 3.412, 6.599], [1.375, 8.033, 5.595], [9.906, 8.37, 11.862], [6.652, 6.398, 10.147], [2.722, 8.287, 19.096], [8.824, 4.387, 7.417], [4.822, 5.528, 12.049], [4.885, 2.119, 11.452], [7.292, 1.156, 8.241], [0.624, 5.805, 11.478], [5.41, 6.345, 6.105], [4.099, 7.036, 10.005], [6.736, 7.254, 5.796], [0.17, 10.264, 10.212], [0.376, 8.959, 7.846], [8.032, 5.595, 8.097], [9.531, 3.603, 8.657], [0.558, 3.048, 8.679], [3.46, 4.846, 8.677], [6.916, 9.828, 6.395], [5.034, 3.033, 12.826], [6.062, 1.258, 10.763], [0.179, 8.973, 6.248], [4.008, 6.889, 5.411], [3.392, 2.081, 8.699], [5.607, 4.732, 5.781], [1.041, 4.2, 11.572], [7.649, 8.38, 6.587], [3.836, 6.4, 8.555], [9.908, 4.815, 6.276], [5.872, 1.86, 6.132], [9.562, 9.936, 11.342], [5.21, 6.528, 7.704], [1.201, 7.88, 10.039], [9.573, 0.444, 14.28], [7.77, 8.082, 8.197], [5.323, 6.683, 11.018], [9.24, 6.815, 9.962], [9.162, 8.438, 5.949], [3.307, 0.58, 8.077], [7.868, 6.771, 9.144], [2.814, 1.381, 18.804], [8.088, -0.134, 14.588], [0.934, 4.253, 6.171], [2.521, 4.149, 12.249], [4.21, 3.451, 8.963], [7.483, 1.09, 9.937], [4.773, 9.997, 13.413], [1.057, 9.302, 9.263], [3.381, 0.301, 13.075], [0.987, 2.714, 5.549], [4.596, 3.382, 10.496], [1.383, 4.032, 7.7], [1.86, 5.415, 5.537], [4.829, 0.07, 7.825], [1.127, 3.348, 10.17], [8.404, 2.304, 10.457], [2.594, 0.757, 6.622], [7.766, 3.491, 6.617], [9.717, 0.367, 12.65], [0.278, 0.039, 5.742], [2.464, 6.873, 6.008], [5.683, 7.972, 11.922], [0.528, 1.597, 7.931], [10.502, 7.169, 10.865], [1.073, 1.298, 6.401], [5.406, 4.741, 18.91], [9.85, 1.935, 14.907], [9.582, 4.846, 20.425], [2.996, 8.431, 24.231], [1.526, 8.434, 22.838], [2.146, 9.771, 12.798], [9.497, 8.442, 22.63], [2.998, 1.429, 24.23], [9.437, 8.544, 20.485], [10.745, -0.254, 21.035], [8.291, 3.138, 20.802], [1.851, 10.183, 24.652], [2.896, 9.365, 15.362], [2.997, 4.927, 24.228], [10.914, 3.181, 23.115], [3.797, 4.679, 14.464], [8.251, 4.933, 24.215], [4.295, 6.68, 24.601], [5.66, 6.682, 23.125], [4.101, 1.405, 20.446], [4.294, 10.18, 24.606], [5.473, 3.176, 21.024], [5.111, 6.693, 20.825], [4.311, 6.388, 16.684], [9.497, 1.432, 22.633], [0.659, 4.801, 15.222], [1.529, 4.93, 22.832], [5.658, 10.182, 23.128], [4.102, 4.795, 20.507], [7.675, 8.107, 19.631], [5.806, 8.74, 15.422], [2.866, 10.208, 20.71], [4.243, 8.436, 22.645], [8.264, -0.099, 20.476], [10.284, 6.705, 20.927], [3.004, 3.053, 20.69], [10.749, 10.026, 14.961], [6.772, 8.433, 22.832], [5.661, 3.181, 23.125], [2.508, 5.24, 15.949], [10.827, 3.191, 20.986], [6.775, 1.43, 22.838], [8.113, 4.419, 15.153], [10.916, 6.682, 23.114], [4.132, 8.534, 20.485], [9.548, 6.685, 24.583], [7.104, 10.18, 24.65], [8.25, 8.433, 24.217], [9.5, 4.934, 22.63], [6.463, 6.65, 18.946], [1.85, 3.182, 24.652], [9.546, 10.184, 24.594], [4.247, 1.428, 22.644], [5.661, 1.456, 19.156], [1.676, 3.347, 19.094], [6.203, 6.523, 14.236], [8.252, 1.431, 24.221], [10.912, 10.184, 23.118], [4.295, 3.177, 24.601], [6.758, 10.176, 19.184], [9.504, 1.533, 20.479], [6.775, 4.933, 22.831], [7.105, 3.185, 24.646], [1.853, 6.679, 24.646], [4.391, -0.032, 16.945], [9.545, 3.183, 24.586], [3.415, 8.279, 17.171], [4.246, 4.928, 22.645], [6.823, 3.261, 19.458], [1.528, 1.433, 22.836], [7.106, 6.684, 24.645], [7.784, 5.283, 19.649], [10.564, 8.923, 18.967], [10.378, 4.266, 18.697], [3.125, 1.343, 14.296], [2.491, 5.178, 19.539], [3.407, 7.394, 13.77], [6.353, 0.134, 15.666], [2.684, 0.884, 16.327], [7.117, 6.443, 17.104], [5.084, 8.08, 13.711], [2.352, 3.702, 17.185], [7.777, 2.623, 17.679], [1.451, 10.209, 19.302], [1.457, 8.484, 14.253], [5.428, 10.079, 20.914], [8.122, 1.623, 18.719], [10.434, 3.458, 12.495], [7.262, 10.044, 17.293], [10.895, 1.351, 19.011], [9.716, 3.643, 16.067], [1.819, 9.851, 17.436], [8.388, 3.423, 12.224], [1.932, 7.162, 16.302], [5.256, 8.468, 18.737], [3.638, 1.128, 11.7], [6.098, 5.348, 15.811]]}, "run_times": ["melt and quench of 2 cells with the learned potential PET-MAD, 64 runs (169 atoms): 2,143 to 4,948 s each on 4 vCPUs (AMD EPYC, Intel Xeon).", "r²SCAN relaxation, 128 runs (169 atoms): 543 to 2,041 s each on 16 vCPUs (AMD EPYC, Intel Xeon).", "HSE06 single point, 4 runs (169 atoms): 779 to 1,603 s each on 16 vCPUs (AMD EPYC)."]}